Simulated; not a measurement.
{"formula": "GaAlAs2", "space_group": "R3m", "property": "electronic permittivity and Born charges", "method": {"name": "HSE06 perturbation theory, with the ions held, on the structure from r²SCAN", "program": "dft", "known_error": "In our tests of HSE06 on 19 crystals without moments, the electronic permittivity was typically 2% from the measured one, and at worst 35% too low."}, "notes": ["The indices and the reflectance, at normal incidence, hold well below the gap and above the vibrations, and the polarisability is by Clausius and Mossotti's relation. A single permittivity is a mean over directions, and the single index and the reflectance follow from the mean electronic permittivity. The principal indices are listed lowest first, and the birefringence is their spread.", "Tensors have x along a and y in the plane of a and b, and a Born tensor is that of the atom at its site's listed position, with a row for each direction of the field. An element's sites are numbered in the structure's order.", "The structure's stability wasn't tested in HSE06.", "The remaining notes are on the crystal's structure and ground state.", "The gap in r²SCAN is typically 20 to 30% too narrow, by our tests."], "caution": "Some of these results are doubtful; see the notes after them.", "structure": {"cell": {"a": 4.012, "c": 19.652}, "sites": [["Ga", "3a", 0, 0, 0], ["Al", "3a", 0, 0, 0.4995], ["As", "3a", 0, 0, 0.125], ["As", "3a", 0, 0, 0.6247]], "relaxed_in": "r²SCAN", "starting_structure": "a calculated one from the Materials Project"}, "values": {"electronic_permittivity": 9.43, "refractive_index": 3.07, "principal_refractive_indices": [3.062, 3.074, 3.074], "birefringence": 0.012, "reflectance_below_the_gap": 0.259, "electronic_polarisability_Å3_per_formula_unit": 16.1, "electronic_permittivity_tensor": [[9.45, 0, 0], [0, 9.45, 0], [0, 0, 9.38]], "born_charges_e": [{"site": "Ga", "mean": 2.21, "tensor": [[2.24, 0, 0], [0, 2.24, 0], [0, 0, 2.15]]}, {"site": "Al", "mean": 2.13, "tensor": [[2.08, 0, 0], [0, 2.08, 0], [0, 0, 2.22]]}, {"site": "As1", "mean": -2.17, "tensor": [[-2.14, 0, 0], [0, -2.14, 0], [0, 0, -2.25]]}, {"site": "As2", "mean": -2.16, "tensor": [[-2.19, 0, 0], [0, -2.19, 0], [0, 0, -2.12]]}]}, "ground_state": {"method": "r²SCAN", "program": "dft", "energy_above_hull_meV_per_atom": 3, "magnetic_order": "none"}, "notes_on_the_results": {"notes": ["Where the gap without exact exchange is narrow or closed, as it is here, HSE06's electronic permittivity can be far off."]}, "run_times": {"this_property": ["HSE06 single point (4 atoms, 108 k-points): 9 s on 16 vCPUs (AMD EPYC).", "HSE06 DFPT permittivity and Born charges with their ground state (4 atoms, 108 k-points, 864-point k-mesh for the field's response in a reduced basis, 3×3×3 k-mesh for the exact exchange in that response): 4.5 min on 32 vCPUs (AMD EPYC).", "Together these used 2.4 vCPU-hours."]}}